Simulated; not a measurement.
{"material": "amorphous SiO₂/largely crystalline HfO₂ with an oxide layer of Gd", "family": "dipole layers between amorphous silica and largely crystalline hafnia", "design": {"dopant": "Gd", "codopant": null, "share": 50}, "added_cations_1e14_per_cm2": {"Gd": 7.26}, "method": "Learned potentials made this structure. NEP89 quenched the two films, and PET-MAD relaxed them, and then, with every mass set to 25 u, melted the middle of the stack at 5000 K, held it at 3200 K for 4.5 ps, cooled it to 1400 K in 9 ps and then to 100 K, and relaxed it. r²SCAN in VASP at 420 eV (PAW, Γ point, dipole correction) then relaxed it for up to 12 steps, towards 0.12 eV/Å. Atoms tagged 0 stayed where the potentials put them, and those tagged 2 moved as one body. A threshold shift is the vacuum step of a blank, which is the same stack with a layer of HfO₂, less this stack's. The learned potential is poor for open 4f shells, so it melted Y in place of Gd, and only the DFT relaxation tells the two apart. There Gd is trivalent, with its 4f electrons held in the core, so their levels are left out of the gap. Our DFT code has no PAW file of Eu, Gd or Yb with 4f in the core, so VASP calculated these cells. The undoped ones are our DFT code's.", "check_against_measurements": "This method missed its check: for six elements, differences between mean shifts were 0.32 V off, where 0.25 was allowed and predicting no change gives 0.44. That supports a large change's direction, and not its size. The other quantities are unchecked. Measured with Gd alone, in other stacks: about −0.35 V from a cap of unknown dose, though +0.11 V without the gate's silicon overlayer (Caraveo-Frescas et al., Applied Physics Letters, 2012).", "limits": "There is no silicon channel, gate metal or fixed charge, and the layer was put at the interface by hand. The potentials have no explicit long-range electrostatics. PET-MAD's energies favour large dipoles more than r²SCAN's do, so it probably exaggerates differences between layers. The slab's free faces can set its gap. The melt's height is fixed by an assumed volume for each oxide, which the added thickness mostly repeats.", "note": "This is one small glass. Its step scatters from glass to glass by 0.6 to 1.2 V, depending on the layer, so only the mean of many is a prediction. A state's shares are of its weight inside VASP's PAW spheres, and another division would give other shares.", "zero_of_the_shifts": "The blank only adds HfO₂ to HfO₂, which should shift nothing, yet its vacuum step lies 0.26 ± 0.05 V from that of the stack with no layer, for an unknown cause. So the zero of these shifts is unsure by about that much, and those from the blank were mostly more negative than the measured ones.", "threshold_shift_of_all_cells_V": {"mean": -0.396, "standard_error": 0.07, "cells": 127, "mean_from_the_stack_with_no_layer": -0.132}, "r2SCAN": {"vacuum_step_hafnia_less_silica_eV": -2.449, "slab_gap_eV": 2.933, "highest_filled_state_shares": {"O": 0.96, "Si": 0.01, "Hf": 0.0, "Gd": 0.03}, "lowest_empty_state_shares": {"O": 0.14, "Si": 0.0, "Hf": 0.84, "Gd": 0.02}, "threshold_shift_V": 0.857, "largest_force_left_eV_per_angstrom": 0.213, "dopants": {"Gd": {"effective_coordination_number": 5.24, "oxygen_bond_angstrom": 2.281, "share_of_its_oxygens_on_Si": 0.47, "share_of_its_oxygens_on_Hf": 0.56}}, "Si_O_Si_bridges": 41, "oxygens_on_one_Si": 14, "O_O_bonds": 0}, "structure_from_the_learned_potentials": {"cell_angstrom": [10.5, 10.5, 29.0], "elements": "O O O Si O Si O Si O O O Si Si O Si O Si O O Si O O O Si Si O O O Si Si O Si O Si O Si O Si O Si O O Si O Si O O O O Si O O O O O O O O O O Si O Si O Si O O O O O Si O O O O O Hf O Hf Hf Hf Hf O O O O Hf O O Hf O O Hf O O Hf O O Hf O O O Hf O O O O Hf O Hf Hf O O O Hf O Hf O Hf O Hf O O Hf O O O O O O O O O O Hf Hf O Hf O Hf O O Hf O Gd O O O O O O Gd Gd O O Gd O Gd Gd Gd O O Gd O", "tags": "00010110010111000001011011011100011010101001101101001010110000110101000111112111221121212222221222112111212122122211121211122221211211212212211211111111111111111111", "positions_angstrom": [[5.747, 2.725, 7.462], [1.735, 3.892, 5.494], [0.318, 4.396, 7.64], [6.561, 2.771, 8.867], [6.294, 5.914, 7.322], [0.382, 10.133, 15.831], [1.702, 4.42, 9.878], [0.259, 4.372, 6.013], [9.318, 0.576, 5.232], [9.65, 0.961, 9.806], [5.131, 6.697, 5.227], [3.465, 2.426, 13.105], [0.406, 5.083, 9.135], [1.904, 9.159, 12.616], [8.843, 1.992, 5.892], [10.344, 5.91, 5.61], [7.461, 5.685, 8.424], [9.013, 8.357, 5.872], [1.593, 8.544, 7.596], [8.094, 9.592, 12.571], [6.5, 4.325, 5.272], [5.379, 8.77, 9.969], [3.007, 2.941, 14.57], [5.953, 2.95, 5.873], [1.494, 8.155, 9.146], [4.967, 3.108, 12.783], [3.918, 0.04, 8.459], [2.58, 2.951, 11.86], [2.486, 4.486, 11.283], [4.246, 8.93, 8.882], [9.634, 3.344, 5.402], [9.035, 6.769, 6.074], [1.346, 0.962, 8.264], [2.822, 9.972, 13.698], [9.756, 9.857, 12.55], [6.416, 5.857, 5.693], [9.593, 5.19, 10.005], [2.049, 9.017, 6.114], [8.25, 9.274, 9.593], [10.226, 0.905, 8.295], [7.138, 6.518, 9.734], [4.352, 7.884, 7.565], [3.193, 3.701, 6.222], [0.779, 6.721, 9.073], [5.321, 3.95, 11.375], [0.735, 9.336, 5.256], [2.969, 8.276, 9.729], [4.073, 4.973, 11.037], [9.304, 1.963, 7.461], [8.136, 0.292, 10.027], [8.743, 6.346, 7.647], [9.842, 10.011, 7.568], [3.441, 0.807, 13.056], [4.4, 3.028, 5.309], [10.436, 7.445, 12.144], [3.531, 5.275, 6.703], [5.524, 3.013, 10.104], [1.928, 5.419, 12.426], [7.236, 1.981, 5.557], [2.794, 10.474, 6.221], [9.833, 9.723, 5.968], [7.792, 6.409, 5.119], [0.447, 8.953, 11.912], [1.816, 10.278, 14.947], [3.943, 6.858, 6.329], [0.569, 8.995, 10.248], [7.516, 4.09, 8.742], [5.591, 4.518, 16.011], [2.828, 7.73, 5.516], [3.059, 2.506, 7.344], [2.815, 0.906, 7.574], [7.618, 0.323, 11.609], [8.065, 3.219, 14.707], [9.112, 2.859, 20.172], [7.994, 2.316, 17.442], [6.367, 0.685, 19.182], [0.439, 5.633, 23.451], [9.717, 5.439, 19.984], [4.227, 3.001, 16.148], [0.388, 3.765, 19.708], [2.19, 8.297, 22.346], [7.438, 5.634, 23.451], [5.489, 1.764, 15.486], [7.731, 8.108, 12.01], [7.44, 6.886, 21.867], [4.932, 7.388, 16.603], [9.188, 8.297, 22.349], [0.407, 3.846, 17.788], [7.437, 4.162, 22.063], [5.686, 3.046, 22.353], [0.438, 9.412, 22.063], [9.187, 4.486, 23.878], [7.44, 0.381, 23.457], [7.436, 1.635, 21.875], [5.766, 8.207, 20.18], [0.438, 0.38, 23.457], [5.693, 9.734, 23.878], [2.188, 4.484, 23.881], [1.464, 5.694, 16.943], [2.243, 2.872, 20.169], [7.441, 9.415, 22.06], [3.95, 2.328, 18.064], [7.957, 6.333, 19.939], [0.238, 5.056, 15.4], [5.683, 1.678, 23.83], [2.081, 7.001, 15.552], [2.187, 6.926, 23.819], [0.594, 7.085, 19.677], [5.688, 6.929, 23.821], [3.937, 5.633, 23.449], [6.056, 5.934, 17.332], [3.935, 4.16, 22.061], [9.186, 9.732, 23.881], [9.19, 1.676, 23.83], [8.928, 7.924, 16.749], [3.108, 4.549, 17.273], [6.411, 9.358, 18.368], [2.186, 1.674, 23.832], [5.866, 8.262, 14.906], [5.686, 4.488, 23.875], [3.618, 4.091, 19.2], [5.388, 3.057, 20.113], [7.44, 6.878, 15.768], [2.186, 3.043, 22.356], [0.438, 6.885, 21.866], [3.939, 6.886, 21.866], [2.191, 9.731, 23.876], [5.709, 6.826, 13.596], [9.191, 6.927, 23.823], [9.25, 7.939, 20.183], [2.104, 8.293, 20.336], [0.438, 1.633, 21.874], [1.826, 5.339, 19.655], [4.751, 5.829, 19.014], [9.186, 3.045, 22.355], [3.865, 7.596, 19.622], [3.935, 1.634, 21.874], [5.691, 8.297, 22.347], [7.351, 7.339, 18.281], [3.94, 0.381, 23.456], [3.943, 9.413, 22.063], [7.212, 4.74, 18.781], [7.339, 2.644, 19.235], [0.438, 4.16, 22.064], [7.399, 0.874, 15.733], [6.534, 4.872, 11.858], [10.314, 6.847, 17.751], [9.958, 0.949, 15.648], [10.071, 8.754, 15.328], [1.052, 9.764, 17.245], [2.408, 7.249, 18.142], [2.963, 8.772, 16.63], [5.837, 7.163, 11.33], [5.921, 9.744, 16.473], [7.187, 1.326, 9.182], [9.095, 7.387, 10.238], [4.171, 9.41, 18.62], [0.876, 6.454, 13.842], [9.708, 3.125, 16.035], [4.238, 0.971, 19.724], [7.343, 9.666, 14.062], [8.258, 9.623, 17.439], [6.682, 4.675, 14.046], [3.996, 9.07, 14.378]]}, "structure_after_r2SCAN": {"cell_angstrom": [10.5, 10.5, 29.0], "elements": "O O O Si O Si O Si O O O Si Si O Si O Si O O Si O O O Si Si O O O Si Si O Si O Si O Si O Si O Si O O Si O Si O O O O Si O O O O O O O O O O Si O Si O Si O O O O O Si O O O O O Hf O Hf Hf Hf Hf O O O O Hf O O Hf O O Hf O O Hf O O Hf O O O Hf O O O O Hf O Hf Hf O O O Hf O Hf O Hf O Hf O O Hf O O O O O O O O O O Hf Hf O Hf O Hf O O Hf O Gd O O O O O O Gd Gd O O Gd O Gd Gd Gd O O Gd O", "tags": "00010110010111000001011011011100011010101001101101001010110000110101000111112111221121212222221222112111212122122211121211122221211211212212211211111111111111111111", "positions_angstrom": [[5.747, 2.725, 7.462], [1.735, 3.892, 5.494], [0.318, 4.396, 7.64], [6.576, 2.765, 8.854], [6.294, 5.914, 7.322], [0.499, 10.3, 15.754], [1.78, 4.509, 9.82], [0.259, 4.372, 6.013], [9.318, 0.576, 5.232], [9.651, 0.97, 9.807], [5.131, 6.697, 5.227], [3.489, 2.562, 13.071], [0.428, 5.097, 9.12], [1.942, 9.237, 12.59], [8.843, 1.992, 5.892], [10.344, 5.91, 5.61], [7.461, 5.685, 8.424], [9.013, 8.357, 5.872], [1.593, 8.544, 7.596], [8.133, 9.65, 12.53], [6.5, 4.325, 5.272], [5.415, 8.846, 9.932], [3.042, 3.062, 14.55], [5.953, 2.95, 5.873], [1.526, 8.163, 9.141], [4.992, 3.208, 12.768], [3.918, 0.04, 8.459], [2.586, 3.121, 11.857], [2.595, 4.622, 11.198], [4.265, 8.945, 8.857], [9.634, 3.344, 5.402], [9.035, 6.769, 6.074], [1.346, 0.962, 8.264], [2.9, 10.1, 13.604], [9.788, 9.935, 12.494], [6.416, 5.857, 5.693], [9.62, 5.157, 10.002], [2.049, 9.017, 6.114], [8.262, 9.288, 9.575], [10.226, 0.905, 8.295], [7.133, 6.523, 9.729], [4.352, 7.884, 7.565], [3.193, 3.701, 6.222], [0.764, 6.752, 9.085], [5.412, 3.994, 11.361], [0.735, 9.336, 5.256], [3.012, 8.244, 9.721], [4.198, 5.025, 10.925], [9.304, 1.963, 7.461], [8.13, 0.307, 9.992], [8.743, 6.346, 7.647], [9.842, 10.011, 7.568], [3.46, 0.946, 12.945], [4.4, 3.028, 5.309], [10.477, 7.538, 12.108], [3.531, 5.275, 6.703], [5.602, 2.994, 10.141], [2.14, 5.664, 12.3], [7.236, 1.981, 5.557], [2.794, 10.474, 6.221], [9.833, 9.723, 5.968], [7.792, 6.409, 5.119], [0.486, 9.046, 11.856], [1.93, 10.422, 14.872], [3.943, 6.858, 6.329], [0.634, 9.073, 10.208], [7.516, 4.09, 8.742], [5.691, 4.717, 15.987], [2.828, 7.73, 5.516], [3.059, 2.506, 7.344], [2.815, 0.906, 7.574], [7.621, 0.368, 11.575], [8.181, 3.379, 14.73], [9.251, 3.133, 20.104], [8.182, 2.498, 17.417], [6.506, 0.896, 19.092], [0.58, 5.896, 23.353], [9.851, 5.704, 19.898], [4.314, 3.229, 16.084], [0.52, 4.032, 19.643], [2.33, 8.56, 22.249], [7.578, 5.896, 23.353], [5.562, 1.98, 15.453], [7.743, 8.162, 12.007], [7.58, 7.149, 21.77], [5.084, 7.581, 16.574], [9.329, 8.56, 22.252], [0.557, 4.11, 17.739], [7.577, 4.425, 21.966], [5.826, 3.309, 22.255], [0.578, 9.675, 21.966], [9.327, 4.748, 23.781], [7.58, 0.644, 23.359], [7.577, 1.898, 21.778], [5.92, 8.427, 20.096], [0.579, 0.643, 23.36], [5.833, 9.997, 23.781], [2.329, 4.746, 23.783], [1.595, 5.952, 16.904], [2.381, 3.145, 20.104], [7.581, 9.677, 21.962], [4.082, 2.585, 17.995], [8.097, 6.594, 19.856], [0.375, 5.309, 15.365], [5.824, 1.941, 23.732], [2.269, 7.219, 15.523], [2.327, 7.189, 23.721], [0.731, 7.342, 19.596], [5.828, 7.191, 23.723], [4.077, 5.896, 23.351], [6.205, 6.129, 17.279], [4.075, 4.423, 21.963], [9.327, 9.995, 23.784], [9.33, 1.939, 23.732], [9.028, 8.086, 16.642], [3.212, 4.775, 17.206], [6.537, 9.573, 18.261], [2.326, 1.936, 23.734], [5.943, 8.431, 14.848], [5.826, 4.75, 23.777], [3.749, 4.328, 19.122], [5.533, 3.29, 20.03], [7.565, 6.986, 15.691], [2.326, 3.306, 22.258], [0.578, 7.148, 21.768], [4.079, 7.149, 21.768], [2.331, 9.994, 23.779], [5.712, 6.975, 13.596], [9.331, 7.189, 23.725], [9.381, 8.19, 20.106], [2.253, 8.538, 20.25], [0.578, 1.896, 21.776], [1.95, 5.597, 19.58], [4.875, 6.047, 18.939], [9.327, 3.308, 22.257], [4.002, 7.812, 19.543], [4.076, 1.897, 21.776], [5.831, 8.56, 22.249], [7.495, 7.562, 18.19], [4.081, 0.643, 23.359], [4.083, 9.676, 21.965], [7.358, 4.972, 18.723], [7.487, 2.863, 19.167], [0.579, 4.423, 21.966], [7.525, 1.104, 15.637], [6.612, 4.926, 11.86], [10.438, 7.1, 17.683], [10.09, 1.112, 15.527], [10.211, 8.907, 15.268], [1.164, 9.996, 17.185], [2.536, 7.481, 18.089], [3.128, 9.046, 16.574], [5.791, 7.214, 11.292], [5.965, 9.943, 16.398], [7.195, 1.312, 9.12], [9.118, 7.393, 10.225], [4.321, 9.61, 18.56], [1.076, 6.649, 13.782], [9.913, 3.302, 15.965], [4.331, 1.174, 19.634], [7.424, 9.758, 14.035], [8.344, 9.802, 17.273], [6.851, 4.913, 14.042], [4.115, 9.243, 14.266]]}, "run_times": ["melt and quench of 2 cells with the learned potential PET-MAD, 64 runs (164 atoms): 2,354 to 4,982 s each on 4 vCPUs (AMD EPYC, Intel Xeon).", "r²SCAN relaxation in VASP, 128 runs (164 atoms): 1,077 to 14,718 s each on 16 vCPUs (AMD EPYC, Intel Xeon).", "HSE06 single point in VASP, 4 runs (164 atoms): 1,086 to 1,858 s each on 16 vCPUs (AMD EPYC)."]}